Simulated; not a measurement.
{"formula": "Nb2TeS3", "space_group": "Pm", "property": "a calculation that gave no result", "of": {"calculation": "the phonons' Boltzmann equation", "settings": {"functional": "r2SCAN", "temperature": 300, "grain": 100}}, "method": {"name": "the phonons' Boltzmann equation, for the crystal as relaxed in r²SCAN+rVV10", "program": "dft"}, "notes": ["The remaining notes are on the crystal's structure and ground state.", "r²SCAN+rVV10 can choose the wrong magnetic order, or give one to a crystal that really has none."], "caution": "The crystal's structure or ground state is in some doubt; see the notes after the results.", "structure": {"cell": {"a": 5.907, "b": 3.423, "c": 7.627, "beta": 121.75}, "sites": [["Nb", "1a", 0, 0, 0], ["Nb", "1b", 0.4835, 0.5, 0.9963], ["Te", "1a", 0.8639, 0, 0.3011], ["S", "1a", 0.5072, 0, 0.7743], ["S", "1b", -0.0066, 0.5, 0.7609], ["S", "1b", 0.3212, 0.5, 0.2385]], "relaxed_in": "r²SCAN+rVV10", "starting_structure": "a calculated one from the Open Quantum Materials Database"}, "ground_state": {"method": "r²SCAN+rVV10", "program": "dft", "energy_above_hull_meV_per_atom": 90, "magnetic_order": "antiferromagnetic"}, "notes_on_the_results": {"notes": ["The conductivity isn't settled, since in 2 of the first 2 pairs of displaced supercells the electrons settled with other magnetic moments than the crystal's at rest.", "The remaining notes are on the crystal's structure and ground state.", "The crystal's relaxation moved far from the starting structure.", "In its magnetic order, a distortion shifts atoms by up to 0.01 Å, which is averaged out in the structure that is given.", "Calculated moments can open a gap as narrow as this crystal's in one that is really a metal, as r²SCAN's do in TaSe₂, though a real gap may also be wider."]}, "run_times": {"this_calculation": ["Drawing of randomly displaced supercells: 2 s on 4 vCPUs (AMD EPYC).", "r²SCAN+rVV10 single point, 4 runs (spin-polarised): from 5.1 min (72 atoms, 18 k-points) to 12 min (120 atoms, 2×2×2 k-mesh) on 16 vCPUs (Intel Xeon), summing to 34 min.", "Together these used 9.2 vCPU-hours."]}}